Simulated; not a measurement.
{"formula": "Mg6IrBi2", "space_group": "Immm", "property": "Bader charges", "method": {"name": "r²SCAN+rVV10, with Bader's analysis of the density", "program": "our DFT code", "known_error": "In our tests on over 100 crystals, our DFT code's and VASP's mean charges of an element differed by 0.01 e in the median, and by about 0.3 e at most, in perchlorates, where our DFT code's match a calculation with all the electrons."}, "notes": ["A Bader charge is not an oxidation state: in a salt it's usually smaller, and in an alloy it also counts how the atoms share the space.", "Our own script averages the atoms' charges, and gives any maximum of the density on a bond between two like atoms of a non-metal or metalloid to those atoms.", "Electrons between the atoms, as in an electride, count as an atom's unless the density has a maximum there.", "The values leave out spin–orbit coupling."], "caution": "The crystal's structure or ground state is in some doubt; see the notes after the results.", "structure": {"cell": {"a": 4.599, "b": 6.968, "c": 14.02}, "sites": [["Mg", "4g", 0, 0.2047, 0], ["Mg", "8l", 0, 0.2671, 0.3558], ["Ir", "2b", 0, 0.5, 0.5], ["Bi", "4j", 0.5, 0, 0.3253]], "relaxed_in": "r²SCAN+rVV10", "starting_structure": "a calculated one from the Alexandria database"}, "values": {"mean_charges_e": {"Mg": 1.49, "Ir": -4.41, "Bi": -2.25}, "mean_basin_volumes_Å3": {"Mg": 8.2, "Ir": 60.1, "Bi": 57.8}}, "ground_state": {"method": "r²SCAN+rVV10", "program": "our DFT code", "energy_above_hull_meV_per_atom": 60, "magnetic_order": "none"}, "notes_on_the_results": {"notes": ["The remaining notes are on the crystal's structure and ground state.", "Another structure of this formula, one from Alexandria in space group P-62m, lies 27 meV per atom below the crystal."]}, "run_times": {"this_property": ["Our DFT code, r²SCAN+rVV10 single point with Bader charges (9 atoms, 432 k-points): 17 s on 16 vCPUs (Intel Xeon)."]}}